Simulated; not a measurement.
{"material": "amorphous Nb₀.₇Al₀.₃O₂.₂ on GaP", "family": "amorphous insulators on silicon, germanium and other cubic channels", "design": {"channel": "GaP", "host": "Nb", "guest": "Al", "share": 0.3, "nitrogen": 0}, "what": "one periodic stack of amorphous Nb₀.₇Al₀.₃O₂.₂ and GaP(001), with two interfaces", "formula": "Al12Ga48Nb28O100P40", "method": "A stack is periodic, with two abrupt interfaces on GaP(001), and has no native oxide, interlayer, hydrogen or fixed charge. Both of the channel's faces end in Ga. The insulator has just enough extra anions to take the electrons of the faces' cut bonds. The insulator was melted and quenched between the faces by the learned potential PET-MAD, with every mass set to 25 u, under restraints that keep the channel whole, its back bonds free of anions, the anions apart and the film unpolarised. Then r²SCAN relaxed it for up to about eight steps at one k-point, with the channel's inner planes held, and lined up the two sides by the potentials at their atoms. The insulator's edges are medians over 6 cells of the glass alone, which PET-MAD quenched and r²SCAN relaxed. They are from PBE0 with 1/ε∞ of exact exchange, in one snapshot of PET-MAD's zero-point and 300 K vibrations. The channel's edges are HSE06's at r²SCAN's lattice, with the valence edge raised as spin–orbit coupling raises r²SCAN's. The code is our DFT code, but for the channel's lattice and spin–orbit shift and the glass's ε∞, which are VASP's.", "check_against_measurements": {"summary": "This method failed its check, against internal photoemission from one group on 12 channels and photoemission from seven groups on silicon. Between channels, a change in the insulator's conduction edge over the channel's valence edge was 0.68 eV off (root mean square), where 0.5 was allowed and predicting no change gives 0.70. A change of insulator was 0.69 eV off for electrons, against 0.64, and 0.87 for holes, against 0.92. Without silica, both were about twice as far off as predicting no change. Against internal photoemission, the conduction edges of insulators other than silica lay 0.5 eV too low on silicon, on average, and 0.5 eV too high on germanium. Barriers for holes were 0.7 eV too high on average, and Al₂O₃'s and HfO₂'s on silicon 0.9 to 2.3 eV too high. Nine of the alloy channels weren't compared, SiGe among them. The channel's gap, which the barrier for electrons subtracts, is unchecked, as are the density, the permittivity and the bonds.", "properties": {}}, "caveats": ["The potential feels no long-range field, and it sets where the ions near the interface end up, and so the interface's dipole. Melting eight pairs again in r²SCAN moved their mean barriers by up to 0.7 eV, and the standard errors leave that out.", "A stack has a gap if r²SCAN gives it over 0.3 eV at its one k-point. The others are averaged in, and the mean is unsound if they are the majority.", "By our own rule, a cell is partly crystallised if its cations' strongest Bragg peak is over half a perfect crystal's. Glassy ones have 0.15 to 0.4 of it, and some lie between.", "The hybrid's gaps of these glasses can miss those of real films by about 2 eV either way. Silica's is 9.9 eV against a measured 8.9 (Afanas'ev and Stesmans, 2000)."], "this_stack": {"electron_barrier_ev": 0.682, "hole_barrier_ev": 2.879, "r2scan_gap_at_one_k_point_ev": 1.738}, "mean_of_all_stacks": {"electron_barrier_ev": 0.518, "hole_barrier_ev": 3.042, "percent_with_a_gap": 100.0}, "partly_crystallised": false, "strongest_bragg_peak_of_the_cations": 0.23, "mean_atom_of_the_channel_faces": {"bonds_to_insulator_anions": 2.0, "bonds_to_insulator_cations": 0.188, "bonds_along_the_face": 0.0, "share_with_under_four_bonds": 0.125}, "largest_force_left_ev_angstrom": 0.051, "quench_ps": 14.1, "structure_from_learned_potential": {"lattice_angstrom": [[10.9, 0.0, 0.0], [0.0, 10.9, 0.0], [0.0, 0.0, 36.155]], "sites_fractional": [["Ga", 0.9864, 0.9914, 0.3785], ["Ga", 0.2821, 0.2797, 0.3714], ["Ga", 0.9926, 0.5032, 0.3846], ["Ga", 0.2255, 0.7342, 0.3791], ["Ga", 0.5641, 0.0556, 0.3679], ["Ga", 0.7642, 0.2658, 0.3735], ["Ga", 0.4959, 0.4808, 0.3775], ["Ga", 0.7845, 0.776, 0.3755], ["P", 0.1211, 0.377, 0.3428], ["P", 0.3823, 0.1243, 0.3405], ["P", 0.1275, 0.8787, 0.3412], ["P", 0.3802, 0.6284, 0.3443], ["P", 0.6282, 0.38, 0.3367], ["P", 0.8827, 0.1292, 0.3383], ["P", 0.6342, 0.88, 0.3396], ["P", 0.8818, 0.6241, 0.3402], ["Ga", 0.0056, 0.2515, 0.3017], ["Ga", 0.2502, 0.9979, 0.3021], ["Ga", 0.0041, 0.7513, 0.3026], ["Ga", 0.252, 0.5041, 0.3039], ["Ga", 0.5043, 0.2549, 0.3], ["Ga", 0.7573, 0.0062, 0.3007], ["Ga", 0.5013, 0.7515, 0.3033], ["Ga", 0.7543, 0.5071, 0.3015], ["P", 0.125, 0.125, 0.2638], ["P", 0.375, 0.375, 0.2638], ["P", 0.125, 0.625, 0.2638], ["P", 0.375, 0.875, 0.2638], ["P", 0.625, 0.125, 0.2638], ["P", 0.875, 0.375, 0.2638], ["P", 0.625, 0.625, 0.2638], ["P", 0.875, 0.875, 0.2638], ["Ga", 0.0, 0.0, 0.2261], ["Ga", 0.25, 0.25, 0.2261], ["Ga", 0.0, 0.5, 0.2261], ["Ga", 0.25, 0.75, 0.2261], ["Ga", 0.5, 0.0, 0.2261], ["Ga", 0.75, 0.25, 0.2261], ["Ga", 0.5, 0.5, 0.2261], ["Ga", 0.75, 0.75, 0.2261], ["P", 0.125, 0.375, 0.1884], ["P", 0.375, 0.125, 0.1884], ["P", 0.125, 0.875, 0.1884], ["P", 0.375, 0.625, 0.1884], ["P", 0.625, 0.375, 0.1884], ["P", 0.875, 0.125, 0.1884], ["P", 0.625, 0.875, 0.1884], ["P", 0.875, 0.625, 0.1884], ["Ga", 0.0, 0.25, 0.1507], ["Ga", 0.25, 0.0, 0.1507], ["Ga", 0.0, 0.75, 0.1507], ["Ga", 0.25, 0.5, 0.1507], ["Ga", 0.5, 0.25, 0.1507], ["Ga", 0.75, 0.0, 0.1507], ["Ga", 0.5, 0.75, 0.1507], ["Ga", 0.75, 0.5, 0.1507], ["P", 0.125, 0.125, 0.1131], ["P", 0.375, 0.375, 0.1131], ["P", 0.125, 0.625, 0.1131], ["P", 0.375, 0.875, 0.1131], ["P", 0.625, 0.125, 0.1131], ["P", 0.875, 0.375, 0.1131], ["P", 0.625, 0.625, 0.1131], ["P", 0.875, 0.875, 0.1131], ["Ga", 0.0002, 0.0002, 0.0775], ["Ga", 0.2484, 0.2496, 0.0729], ["Ga", 0.0029, 0.4959, 0.0722], ["Ga", 0.2533, 0.7465, 0.0767], ["Ga", 0.5001, 0.0001, 0.0741], ["Ga", 0.7538, 0.2461, 0.0765], ["Ga", 0.4963, 0.5013, 0.0763], ["Ga", 0.753, 0.7459, 0.0743], ["P", 0.1217, 0.3678, 0.0326], ["P", 0.3723, 0.1179, 0.034], ["P", 0.1245, 0.8747, 0.0418], ["P", 0.3592, 0.6112, 0.0403], ["P", 0.6294, 0.3737, 0.0416], ["P", 0.8757, 0.118, 0.0399], ["P", 0.6274, 0.8721, 0.0369], ["P", 0.8728, 0.6188, 0.0324], ["Ga", 0.9907, 0.2319, 0.9966], ["Ga", 0.2152, 0.0084, 0.9996], ["Ga", 0.0029, 0.7596, 0.0019], ["Ga", 0.2578, 0.4675, 0.9884], ["Ga", 0.5015, 0.2594, 0.0041], ["Ga", 0.7786, 0.9741, 0.0022], ["Ga", 0.4935, 0.7344, 0.0082], ["Ga", 0.7139, 0.5121, 0.9985], ["O", 0.781, 0.53, 0.5478], ["Nb", 0.7631, 0.7032, 0.5336], ["O", 0.5775, 0.6808, 0.8264], ["O", 0.1633, 0.8461, 0.5678], ["O", 0.1846, 0.5637, 0.6692], ["O", 0.4568, 0.9714, 0.7324], ["Al", 0.8805, 0.4133, 0.4496], ["Nb", 0.2906, 0.5834, 0.582], ["O", 0.4318, 0.1947, 0.7717], ["O", 0.5868, 0.6191, 0.9842], ["O", 0.8175, 0.6091, 0.8388], ["O", 0.3556, 0.4441, 0.6013], ["O", 0.6933, 0.2689, 0.5154], ["O", 0.2258, 0.7693, 0.4293], ["O", 0.9171, 0.7507, 0.5484], ["O", 0.4232, 0.4939, 0.8448], ["Nb", 0.2964, 0.8799, 0.5989], ["O", 0.8356, 0.841, 0.8274], ["O", 0.759, 0.0313, 0.9535], ["Nb", 0.527, 0.0111, 0.7751], ["O", 0.432, 0.9296, 0.5733], ["Al", 0.5874, 0.9496, 0.563], ["O", 0.2741, 0.3807, 0.7851], ["O", 0.6903, 0.5191, 0.6997], ["Nb", 0.1599, 0.6504, 0.8517], ["O", 0.4734, 0.3716, 0.9106], ["O", 0.3213, 0.1658, 0.9422], ["O", 0.586, 0.0337, 0.8341], ["O", 0.6653, 0.124, 0.7689], ["O", 0.2891, 0.1109, 0.7058], ["O", 0.792, 0.6428, 0.7693], ["O", 0.8686, 0.2613, 0.9634], ["O", 0.3017, 0.6919, 0.8265], ["O", 0.7607, 0.1787, 0.8914], ["O", 0.5066, 0.2455, 0.6272], ["Al", 0.5127, 0.4042, 0.6171], ["O", 0.7592, 0.7329, 0.4824], ["Al", 0.4211, 0.5753, 0.4936], ["O", 0.0359, 0.052, 0.4993], ["O", 0.8419, 0.8215, 0.9052], ["O", 0.6641, 0.8097, 0.5593], ["Nb", 0.1781, 0.0988, 0.9228], ["O", 0.9064, 0.877, 0.9784], ["Nb", 0.6491, 0.2964, 0.7722], ["O", 0.2764, 0.5452, 0.4687], ["O", 0.503, 0.1296, 0.8891], ["O", 0.362, 0.6166, 0.5374], ["O", 0.5216, 0.202, 0.4569], ["O", 0.1644, 0.6216, 0.7358], ["Nb", 0.4481, 0.6654, 0.8585], ["O", 0.4842, 0.4222, 0.4899], ["O", 0.5662, 0.4137, 0.57], ["O", 0.6552, 0.1552, 0.3948], ["O", 0.7484, 0.4753, 0.4712], ["O", 0.3033, 0.2419, 0.8406], ["Nb", 0.1383, 0.2569, 0.8171], ["O", 0.2635, 0.0239, 0.8822], ["O", 0.0237, 0.3897, 0.8092], ["Al", 0.9397, 0.1926, 0.8863], ["Nb", 0.6095, 0.1217, 0.6401], ["Al", 0.8828, 0.9458, 0.9335], ["O", 0.9338, 0.4283, 0.6749], ["O", 0.5849, 0.2789, 0.8273], ["O", 0.2085, 0.9299, 0.9516], ["Al", 0.3651, 0.9787, 0.6869], ["O", 0.1328, 0.6002, 0.3931], ["O", 0.6905, 0.4178, 0.6314], ["Nb", 0.909, 0.7393, 0.8657], ["Nb", 0.2952, 0.2361, 0.7383], ["O", 0.2921, 0.831, 0.6968], ["Nb", 0.7627, 0.381, 0.674], ["Al", 0.4852, 0.3549, 0.4453], ["Nb", 0.5213, 0.474, 0.7099], ["O", 0.1598, 0.1724, 0.7746], ["O", 0.1171, 0.245, 0.904], ["O", 0.525, 0.4253, 0.7733], ["Al", 0.6324, 0.164, 0.8599], ["O", 0.5854, 0.0237, 0.5197], ["Nb", 0.1472, 0.6355, 0.4523], ["O", 0.1483, 0.3431, 0.7169], ["Nb", 0.9578, 0.1152, 0.4628], ["Nb", 0.0642, 0.4405, 0.9048], ["Nb", 0.651, 0.6218, 0.4534], ["Nb", 0.4187, 0.9969, 0.8569], ["Nb", 0.72, 0.7448, 0.8017], ["O", 0.2835, 0.9724, 0.6404], ["O", 0.594, 0.6041, 0.5144], ["O", 0.6712, 0.4402, 0.9532], ["O", 0.9813, 0.0531, 0.9121], ["O", 0.6441, 0.3175, 0.7193], ["O", 0.7827, 0.0704, 0.4651], ["O", 0.1291, 0.4416, 0.952], ["O", 0.0961, 0.7053, 0.4964], ["O", 0.5759, 0.4682, 0.4219], ["O", 0.655, 0.0416, 0.5971], ["O", 0.9246, 0.3565, 0.8917], ["O", 0.07, 0.8019, 0.863], ["O", 0.4869, 0.4825, 0.6607], ["O", 0.038, 0.6272, 0.8155], ["Al", 0.0753, 0.7307, 0.5445], ["O", 0.5817, 0.2031, 0.9597], ["O", 0.8606, 0.3762, 0.4009], ["O", 0.125, 0.7003, 0.9709], ["O", 0.489, 0.668, 0.4577], ["O", 0.4115, 0.3838, 0.9813], ["O", 0.9421, 0.2846, 0.4708], ["O", 0.3939, 0.3494, 0.7137], ["O", 0.4581, 0.8436, 0.8727], ["O", 0.3839, 0.3574, 0.4039], ["O", 0.2739, 0.7043, 0.8963], ["O", 0.0052, 0.604, 0.8941], ["O", 0.7887, 0.3781, 0.7879], ["Nb", 0.2794, 0.6661, 0.7025], ["O", 0.4022, 0.8134, 0.9723], ["O", 0.6969, 0.6855, 0.409], ["Nb", 0.2666, 0.7517, 0.9466], ["O", 0.0181, 0.1715, 0.8429], ["O", 0.3324, 0.7169, 0.6152], ["Nb", 0.5096, 0.5, 0.9424], ["O", 0.512, 0.015, 0.6657], ["O", 0.6309, 0.8656, 0.7764], ["O", 0.109, 0.1235, 0.9774], ["O", 0.3813, 0.9749, 0.8074], ["O", 0.4317, 0.6178, 0.7234], ["O", 0.8853, 0.8792, 0.3987], ["Nb", 0.6481, 0.4403, 0.5278], ["Al", 0.4603, 0.2212, 0.9264], ["Al", 0.7404, 0.1925, 0.9432], ["O", 0.9646, 0.5083, 0.7459], ["O", 0.9943, 0.5248, 0.4396], ["O", 0.7447, 0.2024, 0.6646], ["Nb", 0.6435, 0.1373, 0.4873], ["O", 0.1266, 0.5968, 0.5697], ["O", 0.0408, 0.0857, 0.4172], ["Nb", 0.0727, 0.4813, 0.7047], ["Nb", 0.411, 0.3565, 0.8147], ["Nb", 0.9109, 0.5118, 0.7945], ["O", 0.3421, 0.5834, 0.9566], ["O", 0.178, 0.4756, 0.8656], ["O", 0.5211, 0.6193, 0.904]]}, "structure_after_r2scan": {"lattice_angstrom": [[10.9, 0.0, 0.0], [0.0, 10.9, 0.0], [0.0, 0.0, 36.155]], "sites_fractional": [["Ga", 0.9844, 0.9925, 0.3784], ["Ga", 0.2783, 0.2789, 0.3711], ["Ga", 0.9903, 0.5039, 0.3842], ["Ga", 0.2241, 0.7348, 0.3783], ["Ga", 0.5606, 0.0543, 0.3684], ["Ga", 0.7614, 0.2667, 0.3735], ["Ga", 0.492, 0.4814, 0.3766], ["Ga", 0.783, 0.7773, 0.3749], ["P", 0.1188, 0.3769, 0.3423], ["P", 0.3804, 0.1247, 0.3402], ["P", 0.1258, 0.88, 0.3409], ["P", 0.3783, 0.6294, 0.3437], ["P", 0.6261, 0.3807, 0.3364], ["P", 0.8805, 0.1296, 0.3382], ["P", 0.6323, 0.8806, 0.3394], ["P", 0.8797, 0.6247, 0.3398], ["Ga", 0.0043, 0.2505, 0.3014], ["Ga", 0.2496, 0.9979, 0.3019], ["Ga", 0.0034, 0.7513, 0.3024], ["Ga", 0.251, 0.5034, 0.3037], ["Ga", 0.5034, 0.2538, 0.3], ["Ga", 0.756, 0.0058, 0.3008], ["Ga", 0.5013, 0.7515, 0.3029], ["Ga", 0.7536, 0.5065, 0.3011], ["P", 0.125, 0.125, 0.2638], ["P", 0.375, 0.375, 0.2638], ["P", 0.125, 0.625, 0.2638], ["P", 0.375, 0.875, 0.2638], ["P", 0.625, 0.125, 0.2638], ["P", 0.875, 0.375, 0.2638], ["P", 0.625, 0.625, 0.2638], ["P", 0.875, 0.875, 0.2638], ["Ga", 0.0, 0.0, 0.2261], ["Ga", 0.25, 0.25, 0.2261], ["Ga", 0.0, 0.5, 0.2261], ["Ga", 0.25, 0.75, 0.2261], ["Ga", 0.5, 0.0, 0.2261], ["Ga", 0.75, 0.25, 0.2261], ["Ga", 0.5, 0.5, 0.2261], ["Ga", 0.75, 0.75, 0.2261], ["P", 0.125, 0.375, 0.1884], ["P", 0.375, 0.125, 0.1884], ["P", 0.125, 0.875, 0.1884], ["P", 0.375, 0.625, 0.1884], ["P", 0.625, 0.375, 0.1884], ["P", 0.875, 0.125, 0.1884], ["P", 0.625, 0.875, 0.1884], ["P", 0.875, 0.625, 0.1884], ["Ga", 0.0, 0.25, 0.1507], ["Ga", 0.25, 0.0, 0.1507], ["Ga", 0.0, 0.75, 0.1507], ["Ga", 0.25, 0.5, 0.1507], ["Ga", 0.5, 0.25, 0.1507], ["Ga", 0.75, 0.0, 0.1507], ["Ga", 0.5, 0.75, 0.1507], ["Ga", 0.75, 0.5, 0.1507], ["P", 0.125, 0.125, 0.1131], ["P", 0.375, 0.375, 0.1131], ["P", 0.125, 0.625, 0.1131], ["P", 0.375, 0.875, 0.1131], ["P", 0.625, 0.125, 0.1131], ["P", 0.875, 0.375, 0.1131], ["P", 0.625, 0.625, 0.1131], ["P", 0.875, 0.875, 0.1131], ["Ga", 0.999, 0.0012, 0.0772], ["Ga", 0.2463, 0.2508, 0.0727], ["Ga", 0.0012, 0.4972, 0.0721], ["Ga", 0.2513, 0.7476, 0.0767], ["Ga", 0.4984, 0.0017, 0.0741], ["Ga", 0.752, 0.2478, 0.0764], ["Ga", 0.4952, 0.5019, 0.0762], ["Ga", 0.7513, 0.7473, 0.0742], ["P", 0.1179, 0.3685, 0.0318], ["P", 0.3702, 0.1196, 0.0334], ["P", 0.124, 0.8763, 0.041], ["P", 0.3561, 0.6113, 0.0399], ["P", 0.6282, 0.3757, 0.0407], ["P", 0.872, 0.1183, 0.0393], ["P", 0.6237, 0.8726, 0.0366], ["P", 0.8704, 0.6209, 0.032], ["Ga", 0.9848, 0.2319, 0.9958], ["Ga", 0.2151, 0.009, 0.9984], ["Ga", 0.9992, 0.7632, 0.0016], ["Ga", 0.254, 0.4738, 0.9886], ["Ga", 0.498, 0.2629, 0.0034], ["Ga", 0.7735, 0.9744, 0.0016], ["Ga", 0.4873, 0.7375, 0.0074], ["Ga", 0.7096, 0.5168, 0.9978], ["O", 0.7703, 0.5336, 0.5462], ["Nb", 0.7517, 0.7061, 0.5323], ["O", 0.573, 0.6939, 0.8285], ["O", 0.1518, 0.8524, 0.5662], ["O", 0.1695, 0.5681, 0.6674], ["O", 0.4426, 0.9808, 0.731], ["Al", 0.8765, 0.417, 0.4493], ["Nb", 0.2792, 0.5932, 0.58], ["O", 0.4183, 0.2024, 0.7707], ["O", 0.5818, 0.6226, 0.9835], ["O", 0.8135, 0.6151, 0.8366], ["O", 0.3428, 0.4532, 0.5991], ["O", 0.683, 0.2707, 0.5143], ["O", 0.2219, 0.7727, 0.4283], ["O", 0.9057, 0.7551, 0.5466], ["O", 0.4183, 0.5005, 0.8442], ["Nb", 0.2829, 0.8881, 0.5976], ["O", 0.8288, 0.8483, 0.8256], ["O", 0.751, 0.031, 0.9527], ["Nb", 0.5138, 0.0171, 0.7739], ["O", 0.4203, 0.934, 0.5723], ["Al", 0.5756, 0.9513, 0.5612], ["O", 0.2639, 0.3904, 0.7849], ["O", 0.6749, 0.5255, 0.6977], ["Nb", 0.1531, 0.6507, 0.849], ["O", 0.4667, 0.377, 0.9097], ["O", 0.3137, 0.1734, 0.9412], ["O", 0.5759, 0.0403, 0.8325], ["O", 0.6509, 0.1314, 0.7668], ["O", 0.2753, 0.1195, 0.7055], ["O", 0.7777, 0.6513, 0.7679], ["O", 0.865, 0.2584, 0.9613], ["O", 0.2959, 0.6942, 0.8249], ["O", 0.7522, 0.1833, 0.8906], ["O", 0.4907, 0.2491, 0.6244], ["Al", 0.4974, 0.408, 0.6149], ["O", 0.7511, 0.7352, 0.4813], ["Al", 0.4144, 0.5813, 0.4922], ["O", 0.032, 0.0549, 0.498], ["O", 0.8405, 0.8261, 0.9035], ["O", 0.651, 0.8108, 0.5584], ["Nb", 0.17, 0.1042, 0.9228], ["O", 0.9027, 0.8804, 0.9778], ["Nb", 0.6359, 0.3033, 0.7703], ["O", 0.2699, 0.5488, 0.4677], ["O", 0.4947, 0.1358, 0.8878], ["O", 0.3542, 0.626, 0.5359], ["O", 0.5149, 0.2052, 0.4556], ["O", 0.1527, 0.63, 0.7334], ["Nb", 0.4394, 0.6722, 0.8591], ["O", 0.4776, 0.4269, 0.4886], ["O", 0.554, 0.4182, 0.5681], ["O", 0.6524, 0.1554, 0.3942], ["O", 0.7431, 0.4776, 0.4706], ["O", 0.2949, 0.2489, 0.8398], ["Nb", 0.1273, 0.267, 0.8173], ["O", 0.2537, 0.034, 0.881], ["O", 0.0102, 0.3965, 0.8072], ["Al", 0.9333, 0.2018, 0.8875], ["Nb", 0.5932, 0.1257, 0.6376], ["Al", 0.8775, 0.949, 0.933], ["O", 0.9176, 0.4304, 0.6745], ["O", 0.5759, 0.285, 0.8258], ["O", 0.2041, 0.9343, 0.9495], ["Al", 0.3499, 0.9875, 0.6857], ["O", 0.1301, 0.602, 0.3924], ["O", 0.6743, 0.4235, 0.6299], ["Nb", 0.9063, 0.7463, 0.8635], ["Nb", 0.2806, 0.245, 0.738], ["O", 0.2784, 0.839, 0.695], ["Nb", 0.7462, 0.385, 0.6723], ["Al", 0.4783, 0.3576, 0.4443], ["Nb", 0.5069, 0.4815, 0.7082], ["O", 0.1478, 0.182, 0.7749], ["O", 0.1056, 0.2518, 0.9044], ["O", 0.5122, 0.4312, 0.7716], ["Al", 0.624, 0.1696, 0.8586], ["O", 0.5777, 0.0224, 0.5175], ["Nb", 0.1409, 0.64, 0.4512], ["O", 0.1342, 0.352, 0.7164], ["Nb", 0.9536, 0.1214, 0.4621], ["Nb", 0.0578, 0.446, 0.9042], ["Nb", 0.6444, 0.6227, 0.4519], ["Nb", 0.408, 0.0054, 0.8561], ["Nb", 0.7099, 0.7551, 0.8006], ["O", 0.2679, 0.9803, 0.6391], ["O", 0.5845, 0.6077, 0.5126], ["O", 0.6659, 0.4448, 0.9524], ["O", 0.9746, 0.0581, 0.9117], ["O", 0.6288, 0.324, 0.7171], ["O", 0.778, 0.0778, 0.4642], ["O", 0.1256, 0.4499, 0.9508], ["O", 0.0888, 0.7118, 0.4949], ["O", 0.5721, 0.4685, 0.4211], ["O", 0.6421, 0.0453, 0.5951], ["O", 0.9158, 0.3664, 0.8915], ["O", 0.0659, 0.8073, 0.8597], ["O", 0.4716, 0.4841, 0.6592], ["O", 0.0324, 0.6328, 0.8126], ["Al", 0.0642, 0.7378, 0.5425], ["O", 0.5752, 0.2065, 0.9585], ["O", 0.8576, 0.3777, 0.4007], ["O", 0.118, 0.7066, 0.9686], ["O", 0.4828, 0.6712, 0.4555], ["O", 0.4084, 0.3893, 0.9808], ["O", 0.9407, 0.2905, 0.471], ["O", 0.3786, 0.3577, 0.7132], ["O", 0.4447, 0.8525, 0.8727], ["O", 0.3792, 0.3605, 0.4029], ["O", 0.2668, 0.7024, 0.8945], ["O", 0.0017, 0.6103, 0.8916], ["O", 0.7764, 0.3865, 0.7844], ["Nb", 0.2659, 0.674, 0.6998], ["O", 0.3923, 0.8181, 0.9727], ["O", 0.6935, 0.6866, 0.408], ["Nb", 0.261, 0.7544, 0.9453], ["O", 0.0079, 0.1824, 0.843], ["O", 0.3179, 0.7253, 0.6143], ["Nb", 0.5044, 0.503, 0.9424], ["O", 0.496, 0.0201, 0.6638], ["O", 0.6176, 0.8722, 0.7747], ["O", 0.1055, 0.1241, 0.9771], ["O", 0.3707, 0.982, 0.8064], ["O", 0.418, 0.6263, 0.7209], ["O", 0.8858, 0.8778, 0.3983], ["Nb", 0.638, 0.4424, 0.5261], ["Al", 0.4537, 0.2268, 0.9255], ["Al", 0.7332, 0.1918, 0.9424], ["O", 0.952, 0.5215, 0.7441], ["O", 0.9887, 0.5299, 0.4389], ["O", 0.7257, 0.2073, 0.6623], ["Nb", 0.6357, 0.1388, 0.4859], ["O", 0.1157, 0.6038, 0.5677], ["O", 0.0356, 0.0902, 0.4167], ["Nb", 0.0574, 0.4882, 0.7026], ["Nb", 0.4012, 0.3632, 0.8142], ["Nb", 0.8989, 0.5196, 0.7929], ["O", 0.337, 0.5893, 0.9562], ["O", 0.1675, 0.4751, 0.8628], ["O", 0.5116, 0.6255, 0.9041]]}, "definitions": "The barrier for holes is the channel's valence edge less the insulator's, and that for electrons is the insulator's conduction edge less the channel's. By our own rule, the glass's valence edge passes over one filled level for every 20 anions, which in oxides usually puts it 0.2 to 0.7 eV under the highest, and with nitrogen can put it further. Its conduction edge passes over up to as many empty levels that are spread over fewer than ten atoms.", "run_times": ["r²SCAN and HSE06 on the channel's crystal in our DFT code (8 atoms): 15 s on 16 vCPUs (AMD EPYC).", "melt, quench and vibrations of the glass with PET-MAD, 6 runs (96 atoms): 1,932 to 2,363 s each on 4 vCPUs (AMD EPYC).", "r²SCAN relaxation of the glass in our DFT code, 6 runs (96 atoms): 235 to 810 s each on 16 vCPUs (AMD EPYC, Intel Xeon).", "levels of the glass in our DFT code, once with HSE06 and twice with dielectric-dependent PBE0, 6 runs (96 atoms): 204 to 432 s each on 16 vCPUs (AMD EPYC, Intel Xeon).", "melt and quench of the insulator on the channel with PET-MAD, 10 runs (228 atoms): 553 to 1,357 s each on 16 vCPUs (AMD EPYC, Intel Xeon).", "r²SCAN relaxation of the stack in our DFT code, 10 runs (228 atoms): 189 to 453 s each on 16 vCPUs (AMD EPYC, Intel Xeon)."]}